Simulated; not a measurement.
{"formula": "Li2BaSiO4", "space_group": "P6_3cm", "property": "Raman spectrum", "method": {"name": "harmonic modes at Γ, from force constants, Born charges and Raman tensors by perturbation theory in r²SCAN, with Placzek's formula for a powder's areas at 532 nm and 300 K, off resonance", "program": "The DFT code, with our own scripts for the modes, their symmetries and their areas", "known_error": "In our tests on 40 insulators, half of 110 measured Raman lines were met within 1.4%, and nine in ten within 7%; the line of largest area was the one that is measured strongest in 8 of 10 crystals (whose spectra we took from memory), and no efficiency was set against a measured one."}, "notes": ["Strongest means of largest area. Widths aren't calculated, and a narrow line may stand taller.", "Only a few kinds of bond are examined in naming a mode's motion, so it may also stretch others.", "Polar modes are given at their transverse frequencies, with only the Raman area that is scattered within about 15 cm⁻¹ of those. Their longitudinal and oblique waves scatter at other frequencies, and are left out of the lines, the total and the shares.", "Stability away from Γ wasn't calculated.", "The remaining notes are on the crystal's structure and ground state.", "The gap in r²SCAN is typically 20 to 30% too narrow, by our tests."], "values": {"lines_allowed_by_symmetry": 61, "strongest_line_cm-1": 842, "strongest_line_percent_of_area": 19, "strongest_line_efficiency_1e-9_per_cm_per_sr": 16, "total_efficiency_1e-9_per_cm_per_sr": 88, "lines": [{"frequency_cm-1": 40, "symmetry": "E2", "area_percent_of_strongest": null, "kinetic_energy_and_motion": "Ba 82%"}, {"frequency_cm-1": 53, "symmetry": "A1", "area_percent_of_strongest": 1, "kinetic_energy_and_motion": "Ba 96%"}, {"frequency_cm-1": 58, "symmetry": "E1", "area_percent_of_strongest": 1, "kinetic_energy_and_motion": "Ba 84%"}, {"frequency_cm-1": 63, "symmetry": "E2", "area_percent_of_strongest": 21, "kinetic_energy_and_motion": "Ba 83%"}, {"frequency_cm-1": 91, "symmetry": "E1", "area_percent_of_strongest": 14, "kinetic_energy_and_motion": "Ba 85%"}, {"frequency_cm-1": 94, "symmetry": "E2", "area_percent_of_strongest": "<1", "kinetic_energy_and_motion": "Ba 78%, O 15%"}, {"frequency_cm-1": 112, "symmetry": "E1", "area_percent_of_strongest": 3, "kinetic_energy_and_motion": "Ba 45%, O 38%"}, {"frequency_cm-1": 126, "symmetry": "E2", "area_percent_of_strongest": "<1", "kinetic_energy_and_motion": "O 40%, Ba 37%, Si 16%"}, {"frequency_cm-1": 148, "symmetry": "A1", "area_percent_of_strongest": 2, "kinetic_energy_and_motion": "Ba 41%, O 37%, Si 16%"}, {"frequency_cm-1": 152, "symmetry": "E2", "area_percent_of_strongest": 1, "kinetic_energy_and_motion": "O 67%, Si 21%; shifts SiO₄ groups"}, {"frequency_cm-1": 174, "symmetry": "E1", "area_percent_of_strongest": 30, "kinetic_energy_and_motion": "O 68%, Si 23%; shifts SiO₄ groups"}, {"frequency_cm-1": 197, "symmetry": "E1", "area_percent_of_strongest": "<1", "kinetic_energy_and_motion": "O 77%; turns SiO₄ groups"}, {"frequency_cm-1": 207, "symmetry": "E1", "area_percent_of_strongest": 7, "kinetic_energy_and_motion": "O 75%; turns SiO₄ groups"}, {"frequency_cm-1": 208, "symmetry": "E2", "area_percent_of_strongest": 13, "kinetic_energy_and_motion": "O 75%; turns SiO₄ groups"}, {"frequency_cm-1": 222, "symmetry": "A1", "area_percent_of_strongest": 7, "kinetic_energy_and_motion": "O 63%, Si 31%; shifts SiO₄ groups"}, {"frequency_cm-1": 230, "symmetry": "E1", "area_percent_of_strongest": 1, "kinetic_energy_and_motion": "O 67%, Si 22%"}, {"frequency_cm-1": 230, "symmetry": "E2", "area_percent_of_strongest": 2, "kinetic_energy_and_motion": "O 79%; turns SiO₄ groups"}, {"frequency_cm-1": 236, "symmetry": "E2", "area_percent_of_strongest": 1, "kinetic_energy_and_motion": "O 62%, Si 29%; shifts SiO₄ groups"}, {"frequency_cm-1": 250, "symmetry": "E1", "area_percent_of_strongest": 1, "kinetic_energy_and_motion": "O 78%; turns SiO₄ groups"}, {"frequency_cm-1": 253, "symmetry": "E2", "area_percent_of_strongest": 15, "kinetic_energy_and_motion": "O 95%; turns SiO₄ groups"}, {"frequency_cm-1": 267, "symmetry": "A1", "area_percent_of_strongest": 3, "kinetic_energy_and_motion": "Li 77%, O 20%"}, {"frequency_cm-1": 284, "symmetry": "E1", "area_percent_of_strongest": "<1", "kinetic_energy_and_motion": "Li 66%, O 31%"}, {"frequency_cm-1": 298, "symmetry": "E2", "area_percent_of_strongest": 2, "kinetic_energy_and_motion": "Li 73%, O 25%"}, {"frequency_cm-1": 303, "symmetry": "A1", "area_percent_of_strongest": 27, "kinetic_energy_and_motion": "O 78%, Li 19%; turns SiO₄ groups"}, {"frequency_cm-1": 337, "symmetry": "E2", "area_percent_of_strongest": 6, "kinetic_energy_and_motion": "O 57%, Li 41%"}, {"frequency_cm-1": 354, "symmetry": "E1", "area_percent_of_strongest": 2, "kinetic_energy_and_motion": "O 64%, Li 34%; bends SiO₄ groups"}, {"frequency_cm-1": 365, "symmetry": "E2", "area_percent_of_strongest": "<1", "kinetic_energy_and_motion": "Li 60%, O 39%"}, {"frequency_cm-1": 372, "symmetry": "E1", "area_percent_of_strongest": 6, "kinetic_energy_and_motion": "Li 68%, O 30%"}, {"frequency_cm-1": 383, "symmetry": "E2", "area_percent_of_strongest": 1, "kinetic_energy_and_motion": "O 84%; bends SiO₄ groups"}, {"frequency_cm-1": 390, "symmetry": "E1", "area_percent_of_strongest": 29, "kinetic_energy_and_motion": "O 92%; bends SiO₄ groups"}, {"frequency_cm-1": 396, "symmetry": "E2", "area_percent_of_strongest": 11, "kinetic_energy_and_motion": "O 78%, Li 19%; bends SiO₄ groups"}, {"frequency_cm-1": 400, "symmetry": "E1", "area_percent_of_strongest": 2, "kinetic_energy_and_motion": "O 59%, Li 40%"}, {"frequency_cm-1": 408, "symmetry": "E2", "area_percent_of_strongest": 5, "kinetic_energy_and_motion": "O 46%, Li 45%"}, {"frequency_cm-1": 429, "symmetry": "E1", "area_percent_of_strongest": 5, "kinetic_energy_and_motion": "O 57%, Li 40%; bends SiO₄ groups"}, {"frequency_cm-1": 443, "symmetry": "A1", "area_percent_of_strongest": 2, "kinetic_energy_and_motion": "Li 74%, O 24%"}, {"frequency_cm-1": 454, "symmetry": "A1", "area_percent_of_strongest": 6, "kinetic_energy_and_motion": "Li 85%"}, {"frequency_cm-1": 465, "symmetry": "E2", "area_percent_of_strongest": "<1", "kinetic_energy_and_motion": "Li 58%, O 36%"}, {"frequency_cm-1": 468, "symmetry": "E1", "area_percent_of_strongest": 3, "kinetic_energy_and_motion": "O 49%, Li 43%; bends SiO₄ groups"}, {"frequency_cm-1": 482, "symmetry": "E2", "area_percent_of_strongest": 23, "kinetic_energy_and_motion": "O 47%, Li 43%"}, {"frequency_cm-1": 482, "symmetry": "E1", "area_percent_of_strongest": 1, "kinetic_energy_and_motion": "O 50%, Li 40%"}, {"frequency_cm-1": 493, "symmetry": "A1", "area_percent_of_strongest": 7, "kinetic_energy_and_motion": "Li 51%, O 30%, Si 19%"}, {"frequency_cm-1": 510, "symmetry": "E1", "area_percent_of_strongest": 3, "kinetic_energy_and_motion": "O 52%, Li 29%, Si 19%; bends SiO₄ groups"}, {"frequency_cm-1": 515, "symmetry": "E2", "area_percent_of_strongest": "<1", "kinetic_energy_and_motion": "O 58%, Li 22%, Si 20%; bends SiO₄ groups"}, {"frequency_cm-1": 538, "symmetry": "A1", "area_percent_of_strongest": 3, "kinetic_energy_and_motion": "O 71%, Si 16%; bends SiO₄ groups"}, {"frequency_cm-1": 543, "symmetry": "E2", "area_percent_of_strongest": 10, "kinetic_energy_and_motion": "Li 60%, O 32%"}, {"frequency_cm-1": 548, "symmetry": "E1", "area_percent_of_strongest": 2, "kinetic_energy_and_motion": "Li 60%, O 29%"}, {"frequency_cm-1": 550, "symmetry": "E1", "area_percent_of_strongest": 3, "kinetic_energy_and_motion": "O 46%, Li 44%"}, {"frequency_cm-1": 561, "symmetry": "A1", "area_percent_of_strongest": 7, "kinetic_energy_and_motion": "Li 58%, O 33%"}, {"frequency_cm-1": 566, "symmetry": "E2", "area_percent_of_strongest": "<1", "kinetic_energy_and_motion": "Li 49%, O 43%"}, {"frequency_cm-1": 627, "symmetry": "E1", "area_percent_of_strongest": "<1", "kinetic_energy_and_motion": "Li 72%, O 20%"}, {"frequency_cm-1": 638, "symmetry": "E2", "area_percent_of_strongest": 3, "kinetic_energy_and_motion": "Li 65%, O 28%"}, {"frequency_cm-1": 776, "symmetry": "A1", "area_percent_of_strongest": 65, "kinetic_energy_and_motion": "O 84%; stretches Si–O"}, {"frequency_cm-1": 842, "symmetry": "A1", "area_percent_of_strongest": 100, "kinetic_energy_and_motion": "O 76%, Si 23%; stretches Si–O"}, {"frequency_cm-1": 863, "symmetry": "A1", "area_percent_of_strongest": 44, "kinetic_energy_and_motion": "O 84%; stretches Si–O"}, {"frequency_cm-1": 895, "symmetry": "E1", "area_percent_of_strongest": 2, "kinetic_energy_and_motion": "O 54%, Si 46%; stretches Si–O antisymmetrically"}, {"frequency_cm-1": 900, "symmetry": "E2", "area_percent_of_strongest": "<1", "kinetic_energy_and_motion": "O 53%, Si 46%; stretches Si–O antisymmetrically"}, {"frequency_cm-1": 909, "symmetry": "E1", "area_percent_of_strongest": 15, "kinetic_energy_and_motion": "O 57%, Si 42%; stretches Si–O antisymmetrically"}, {"frequency_cm-1": 914, "symmetry": "A1", "area_percent_of_strongest": 3, "kinetic_energy_and_motion": "O 59%, Si 39%; stretches Si–O antisymmetrically"}, {"frequency_cm-1": 918, "symmetry": "E2", "area_percent_of_strongest": "<1", "kinetic_energy_and_motion": "O 56%, Si 44%; stretches Si–O antisymmetrically"}, {"frequency_cm-1": 928, "symmetry": "E2", "area_percent_of_strongest": 1, "kinetic_energy_and_motion": "O 58%, Si 42%; stretches Si–O antisymmetrically"}, {"frequency_cm-1": 942, "symmetry": "E1", "area_percent_of_strongest": 8, "kinetic_energy_and_motion": "O 56%, Si 43%; stretches Si–O antisymmetrically"}], "optical_modes_by_where_symmetry_allows_them": {"Raman": "24E2", "Raman and infrared": "14A1 + 23E1", "neither Raman nor infrared": "9A2 + 9B1 + 15B2"}, "mean_electronic_permittivity": 2.92}, "structure": {"cell": {"a": 8.101, "c": 10.581}, "sites": [["Li", "6c", 0.2262, 0, 0], ["Li", "6c", 0.2671, 0, 0.3615], ["Ba", "6c", 0.4265, 0, 0.6486], ["Si", "2a", 0, 0, 0.2327], ["Si", "4b", "1/3", "2/3", 0.4022], ["O", "2a", 0, 0, 0.391], ["O", "4b", "1/3", "2/3", 0.2481], ["O", "6c", 0.1926, 0, 0.1859], ["O", "12d", 0.2241, 0.4462, 0.9529]], "relaxed_in": "r²SCAN", "starting_structure": "a measured one from the Crystallography Open Database"}, "ground_state": {"method": "r²SCAN", "program": "dft", "energy_above_hull_meV_per_atom": 0, "magnetic_order": "none"}, "notes_on_the_results": {"notes": ["Its lines under 50 cm⁻¹ aren't counted among the strongest, in the shares or in the efficiencies. They lie close to the laser's own line, and their areas go nearly as the inverse square of an unsure frequency. As calculated, and in percent of the strongest line above 50 cm⁻¹, the area is 6 at 40 cm⁻¹.", "In the vibration at 842 cm⁻¹, with the largest move of an atom taken as 0.1 Å, the first-order changes of length include −0.13 to +0.13 Å for Si–O (1.63 to 1.67 Å long, and changing most at 1.67), −0.01 to +0.04 Å for Li–O (1.87 to 2.19 Å long, and changing most at 1.87) and +0.01 to +0.10 Å for Ba–O (2.63 to 3.11 Å long, and changing most at 3.11).", "For the three strongest lines above 50 cm⁻¹, the sites with at least 15% of the kinetic energy are: O3 (49%), Si1 (22%) and O4 (21%) in the A1 line at 842 cm⁻¹; O1 (59%) and O3 (24%) in the A1 line at 776 cm⁻¹; O2 (38%) and O4 (35%) in the A1 line at 863 cm⁻¹. An element's sites are numbered in the structure's order."]}, "run_times": {"this_property": ["r²SCAN DFPT Γ-point phonons, permittivity and Born charges with their ground state (48 atoms, 3×3×3 k-mesh, further k-points of its own for the field's response): 2.6 min on 16 vCPUs (Intel Xeon).", "r²SCAN DFPT Raman tensors and χ⁽²⁾ with their ground state (48 atoms, 2×2×2 k-mesh, 18-point k-mesh for the density and further k-points of its own for the field's response): 2.1 min on 16 vCPUs (AMD EPYC).", "Together these used 75 vCPU-minutes."]}}